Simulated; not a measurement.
{"formula": "Li4MnW3O12", "space_group": "P2", "property": "effective masses", "method": {"name": "r²SCAN+U without spin–orbit coupling or phonons, as the bare bands' conductivity masses, averaged over each edge's carriers at 300 K", "program": "The DFT code and BoltzTraP2 26.3.1"}, "notes": ["A carrier's mass is the harmonic mean over directions.", "The distance to the next band is the least at one k-point, among the states within 0.1 eV of the edge.", "Spin–orbit coupling on its heavy atoms can change the masses markedly.", "The moments are held in their order, which a real crystal may have lost at 300 K. Another order, even of nearly the same energy, can halve or double a heavy mass.", "These masses can depend strongly on the U, and with the same U two codes differed by a quarter in one of our tests. Real carriers in such a crystal may hop as small polarons, which are left out.", "The remaining notes are on the crystal's structure and ground state.", "In our tests on oxides of divalent Mn or Ni, the gap in r²SCAN with a U was mostly too narrow, by up to 1.8 eV.", "r²SCAN+U can choose the wrong magnetic order, or give one to a crystal that really has none."], "caution": "Some of these results are doubtful; see the notes after them.", "values": {"electron_mass_mₑ": 2.5, "electron_masses_by_direction_mₑ": {"along b": 2.0, "at 13° from [10−1]": 2.1, "at 14° from [101]": 4.8}, "electron_density_of_states_mass_mₑ": 2.4, "effective_density_of_conduction_states_at_300_K_per_cm3": 9.5e+19, "distance_to_the_next_conduction_band_of_its_spin_eV": 0.08, "hole_mass_mₑ": 7.7, "hole_masses_by_direction_mₑ": {"at 4° from [101]": 3.5, "along b": 11, "at 5° from [10−1]": 49}, "hole_density_of_states_mass_mₑ": 6.2, "effective_density_of_valence_states_at_300_K_per_cm3": 3.9e+20, "distance_to_the_next_valence_band_of_its_spin_eV": 0.44}, "structure": {"cell": {"a": 4.951, "b": 8.89, "c": 5.018, "beta": 91.17}, "sites": [["Li", "1a", 0, 0, 0], ["Li", "1b", 0, 0.3441, 0.5], ["Li", "1c", 0.5, 0.8725, 0], ["Li", "1d", 0.5, 0.5129, 0.5], ["Mn", "1a", 0, 0.5989, 0], ["W", "1b", 0, 0.7715, 0.5], ["W", "1c", 0.5, 0.311, 0], ["W", "1d", 0.5, 0.0872, 0.5], ["O", "2e", 0.191, 0.8121, 0.8097], ["O", "2e", 0.2262, 0.6376, 0.3495], ["O", "2e", 0.2605, 0.9577, 0.3465], ["O", "2e", 0.2679, 0.4398, 0.8345], ["O", "2e", 0.2942, 0.2705, 0.3073], ["O", "2e", 0.2972, 0.1309, 0.8057]], "relaxed_in": "r²SCAN+U (U = 1.7 eV on Mn and 3 eV on W)", "starting_structure": "a calculated one from the Materials Project"}, "ground_state": {"method": "r²SCAN+U", "program": "dft", "energy_above_hull_meV_per_atom": 60, "magnetic_order": "antiferromagnetic"}, "notes_on_the_results": {"notes": ["The magnetic cell is twice as large as the crystal's primitive cell. That folds the bands, so the next band can be the same one, brought from another wavevector."], "on_the_method": {"known_error": "We have no test on magnets or on bands as narrow as its holes', whose masses depend strongly on the functional and the U, and whose real carriers often hop as small polarons."}}, "run_times": {"this_property": ["r²SCAN+U single point with band energies, 5 runs (40 atoms, 96 k-points, spin-polarised): from 2.3 min (bands at 40 k-points) to 8.6 min (bands at 320 k-points) on 16 vCPUs (Intel Xeon), summing to 32 min.", "BoltzTraP2, band interpolation and Boltzmann transport (40 atoms, 12 bands, 401 irreducible k-points): 4 s on 4 vCPUs (AMD EPYC).", "Together these used 8.4 vCPU-hours."]}}